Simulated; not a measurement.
{"series": "Scattering at the faces of Cu (fcc), with one adsorbed Si in the cell", "what_changes": "the face", "about": "These values are gathered from the members' own records, and the series may have further members that aren't given here. A pair of members is compared in the methods that have both. The methods disagree on it if two put it in opposite orders, each by more than any stated margin, and it's otherwise too close to tell if one is within that margin. Signs are counted likewise. A percentage is null where the mean size is within the margin. Agreement between methods doesn't show that they're right.", "quantities": [{"quantity": "the defect's cross-section, in Å²", "methods_and_checks": ["Plane-wave PAW DFT in the DFT code gave the probabilities with which the face reflects each Bloch state at the Fermi level of a half-infinite crystal into each other one. Boltzmann's equation then gave what that costs a current along the face, with the crystal's own band velocities and one mean free path for all states. Nothing is fitted. Structures were relaxed in r²SCAN (with rVV10 under a sheet), in cells about 1 nm wide, but for steps and ordered layers. A learned potential first relaxed any defects and roughness, and annealed or melted any cover that was laid at random, which may have ordered. All methods share those structures. Faces and their endings were chosen by their geometry, and not by their energies. drift_lost is 0 for a face that keeps every electron's velocity along it, and 1 for a diffuse one, and it passes 1 where electrons are turned back. One minus it is the specularity that gives a thick film the same resistivity under Fuchs' boundary condition on this crystal's own Fermi surface. That isn't the one that the free-electron formula would fit, nor the share that keeps its wavevector. The added resistivity times the thickness is for one such face on a film that is much thicker than the mean free path, and doesn't depend on that path. Both are means over the current's directions in the face, unless one is named. A point defect's cross-section is the rise in drift_lost over the flat bare face's, times the area for each defect. The atoms are frozen. Left out are roughness on scales beyond the cell, any conduction by surface states or by a covering layer itself, collisions while an electron lingers at the face, and a thin film's own quantised bands. This method missed its lab check. The main method differed from 14 measured rises in resistivity of thin single-crystal films, of 6 elemental metals, by a factor of 1.8 on average (all too low), with a guessed roughness or cover and the other face diffuse. In the one magnet it was over fourfold too low. It differed from 12 measured effects of covering or roughening a face by a factor of 2.0 on average, and on differences between one metal's covers did hardly better than predicting none. Nearly all of those measurements are from one laboratory. No compound has a firm check. Earlier calculations of scattering at faces missed too. For adsorbates in eight small cells, a cutoff of 570 eV, a thicker slab and a denser self-consistent mesh each moved drift_lost by at most 1.5%, four times the summed k-points by at most 3% (but one bare face's by 7%), and a deeper and finer relaxation by at most 6%. Cells 1.5 times as wide moved it by at most 3% for four rough faces and by +13% for an oxidised one, and raised four lone adsorbates' cross-sections by 0 to 23%. A smearing of 0.2 eV can itself change a face's reflections. Quantum wave packets, in tight-binding models fitted to DFT, were run on wide unrelaxed films 4 to 10 nm thick, with a lifetime of 15 fs. Their rise over the bulk's resistivity was the following multiple of this model's for the same finite film: 1.07 to 1.4 for rough Cu(111) and Cu(100), 1.4 to 1.6 for rough Rh(111), 1.6 to 2.4 for rough Mo(100), 0.8 to 0.9 for flat Cu(111), 1.2 to 1.3 for flat Rh(111), and 1.6 to 1.9 for flat Mo(100). On flat Cu(100) they gave a rise of 2 to 4%, where this model gives under 0.5%."], "members": [{"member": "Cu(111)", "note": "It has one in each 89 Å².", "r²SCAN": 28.9, "PBEsol": 28.3, "LAK": 28.5}, {"member": "Cu(100)", "note": "It has one in each 102 Å².", "r²SCAN": 53.0, "PBEsol": 51.5, "LAK": 53.7}, {"member": "Cu(110)", "note": "It has one in each 108 Å².", "r²SCAN": 37.0, "PBEsol": 35.9, "LAK": 37.3}], "agreement": {"margin": 1.5, "all methods": {"on_each_member's_sign": {"agree": 3, "disagree": 0}, "on_each_pair's_order": {"agree": 3, "disagree": 0}}, "PBEsol against r²SCAN": {"on_each_member's_sign": {"agree": 3, "disagree": 0}, "on_each_pair's_order": {"agree": 3, "disagree": 0}, "mean_difference": -1.07, "mean_absolute_difference_as_percent_of_the_mean_size": 2.7, "mean_absolute_difference_in_changes_between_members_as_percent_of_their_mean_size": 3.7}, "LAK against r²SCAN": {"on_each_member's_sign": {"agree": 3, "disagree": 0}, "on_each_pair's_order": {"agree": 3, "disagree": 0}, "mean_difference": 0.2, "mean_absolute_difference_as_percent_of_the_mean_size": 1.2, "mean_absolute_difference_in_changes_between_members_as_percent_of_their_mean_size": 4.6}}}, {"quantity": "the rise in resistivity times thickness for one defect on each nm², in µΩ cm nm", "methods_and_checks": ["Plane-wave PAW DFT in the DFT code gave the probabilities with which the face reflects each Bloch state at the Fermi level of a half-infinite crystal into each other one. Boltzmann's equation then gave what that costs a current along the face, with the crystal's own band velocities and one mean free path for all states. Nothing is fitted. Structures were relaxed in r²SCAN (with rVV10 under a sheet), in cells about 1 nm wide, but for steps and ordered layers. A learned potential first relaxed any defects and roughness, and annealed or melted any cover that was laid at random, which may have ordered. All methods share those structures. Faces and their endings were chosen by their geometry, and not by their energies. drift_lost is 0 for a face that keeps every electron's velocity along it, and 1 for a diffuse one, and it passes 1 where electrons are turned back. One minus it is the specularity that gives a thick film the same resistivity under Fuchs' boundary condition on this crystal's own Fermi surface. That isn't the one that the free-electron formula would fit, nor the share that keeps its wavevector. The added resistivity times the thickness is for one such face on a film that is much thicker than the mean free path, and doesn't depend on that path. Both are means over the current's directions in the face, unless one is named. A point defect's cross-section is the rise in drift_lost over the flat bare face's, times the area for each defect. The atoms are frozen. Left out are roughness on scales beyond the cell, any conduction by surface states or by a covering layer itself, collisions while an electron lingers at the face, and a thin film's own quantised bands. This method missed its lab check. The main method differed from 14 measured rises in resistivity of thin single-crystal films, of 6 elemental metals, by a factor of 1.8 on average (all too low), with a guessed roughness or cover and the other face diffuse. In the one magnet it was over fourfold too low. It differed from 12 measured effects of covering or roughening a face by a factor of 2.0 on average, and on differences between one metal's covers did hardly better than predicting none. Nearly all of those measurements are from one laboratory. No compound has a firm check. Earlier calculations of scattering at faces missed too. For adsorbates in eight small cells, a cutoff of 570 eV, a thicker slab and a denser self-consistent mesh each moved drift_lost by at most 1.5%, four times the summed k-points by at most 3% (but one bare face's by 7%), and a deeper and finer relaxation by at most 6%. Cells 1.5 times as wide moved it by at most 3% for four rough faces and by +13% for an oxidised one, and raised four lone adsorbates' cross-sections by 0 to 23%. A smearing of 0.2 eV can itself change a face's reflections. Quantum wave packets, in tight-binding models fitted to DFT, were run on wide unrelaxed films 4 to 10 nm thick, with a lifetime of 15 fs. Their rise over the bulk's resistivity was the following multiple of this model's for the same finite film: 1.07 to 1.4 for rough Cu(111) and Cu(100), 1.4 to 1.6 for rough Rh(111), 1.6 to 2.4 for rough Mo(100), 0.8 to 0.9 for flat Cu(111), 1.2 to 1.3 for flat Rh(111), and 1.6 to 1.9 for flat Mo(100). On flat Cu(100) they gave a rise of 2 to 4%, where this model gives under 0.5%."], "members": [{"member": "Cu(111)", "note": "It has one in each 89 Å².", "r²SCAN": 3.37, "PBEsol": 3.27, "LAK": 3.35}, {"member": "Cu(100)", "note": "It has one in each 102 Å².", "r²SCAN": 6.05, "PBEsol": 5.91, "LAK": 6.13}, {"member": "Cu(110)", "note": "It has one in each 108 Å².", "r²SCAN": 4.86, "PBEsol": 4.7, "LAK": 4.91}], "agreement": {"margin": 0.2, "all methods": {"on_each_member's_sign": {"agree": 3, "disagree": 0}, "on_each_pair's_order": {"agree": 3, "disagree": 0}}, "PBEsol against r²SCAN": {"on_each_member's_sign": {"agree": 3, "disagree": 0}, "on_each_pair's_order": {"agree": 3, "disagree": 0}, "mean_difference": -0.133, "mean_absolute_difference_as_percent_of_the_mean_size": 2.8, "mean_absolute_difference_in_changes_between_members_as_percent_of_their_mean_size": 2.2}, "LAK against r²SCAN": {"on_each_member's_sign": {"agree": 3, "disagree": 0}, "on_each_pair's_order": {"agree": 3, "disagree": 0}, "mean_difference": 0.0367, "mean_absolute_difference_as_percent_of_the_mean_size": 1.1, "mean_absolute_difference_in_changes_between_members_as_percent_of_their_mean_size": 3.7}}}]}